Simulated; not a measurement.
{"formula": "Co2Pd6Cu", "space_group": "P-6m2", "property": "plasma frequency and Fermi velocity", "method": {"name": "r²SCAN", "program": "The DFT code and BoltzTraP2 26.3.1", "known_error": "In our tests on 28 metals, its plasma frequencies missed the measured ones by 13% in the median and were mostly too high, most of all in the magnets Fe and FeSn, at 1.7 and 2.6 times the measured."}, "notes": ["BoltzTraP2 interpolated the bands from 231 irreducible k-points. The sums over the Fermi surface are at 300 K, without spin–orbit coupling. The plasma frequency is Drude's, unscreened. All electrons are taken to have one mean free path λ, which isn't calculated. Correlations that make electrons heavier are left out.", "These are the figures of the magnetic order that is given, and can change much with that order.", "The remaining notes are on the crystal's structure and ground state.", "r²SCAN puts the magnetic metals Cr, Fe and Co too low in energy beside many of their compounds, so one that has been made can seem unstable, most of all where that element is among its competing phases.", "r²SCAN can give a metal moments that are too large, or that the real one lacks, and can choose the wrong order."], "structure": {"cell": {"a": 2.703, "c": 19.969}, "sites": [["Co", "2g", 0, 0, 0.3284], ["Pd", "2g", 0, 0, 0.1058], ["Pd", "2h", "1/3", "2/3", 0.2245], ["Pd", "2h", "1/3", "2/3", 0.4323], ["Cu", "1c", "1/3", "2/3", 0]], "relaxed_in": "r²SCAN", "starting_structure": "a calculated one from the Alexandria database"}, "values": {"plasma_frequency_eV": 5.52, "rms_fermi_velocity_1e5_m_per_s": 4.47, "resistivity_times_mean_free_path_1e-16_ohm_m2": 8.31, "lowest_plasma_frequency_eV": 2.5, "highest_plasma_frequency_eV": 6.52, "resistivity_times_mean_free_path_along_best_axis_1e-16_ohm_m2": 5.93, "resistivity_times_mean_free_path_along_worst_axis_1e-16_ohm_m2": 42.5}, "ground_state": {"method": "r²SCAN", "program": "dft", "energy_above_hull_meV_per_atom": 74, "magnetic_order": "antiferromagnetic"}, "notes_on_the_results": {"notes": ["The plasma frequency is 6.52 eV in the ab plane and 2.50 along c, with a root mean square of 5.52. On their own k-mesh, these sums have 0.82 states per eV and atom at the Fermi level.", "The resistivity times λ is 5.93 × 10⁻¹⁶ Ω m² in the ab plane and 42.5 along c, with a harmonic mean of 8.31."]}, "run_times": {"this_property": ["r²SCAN single point with band energies, 3 runs (9 atoms, 1,296 k-points, spin-polarised): from 66 s (bands at 90 k-points) to 2.9 min (bands at 320 k-points) on 16 vCPUs (Intel Xeon), summing to 5.3 min.", "BoltzTraP2, band interpolation and Boltzmann transport, 2 runs (9 atoms, 34 bands): 24 s (90 irreducible k-points) and 32 s (231 irreducible k-points) on 4 vCPUs (AMD EPYC).", "Together these used 89 vCPU-minutes."]}}